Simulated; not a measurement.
{"formula": "ErBO3", "space_group": "C2/c", "property": "phonon spectrum", "method": {"name": "harmonic phonons by finite displacements in r²SCAN", "program": "Our DFT code for the forces and phonopy 4.13 for the interpolation, with our own scripts for the force constants and sums", "known_error": "In our tests of r²SCAN on insulators without moments, the highest optical frequency at Γ, without any longitudinal shift, was typically 1.3% from the measured one (91 crystals) and the entropy at 298 K 1.2% (62), with nine in ten within about 6 and 4%, but one soft polar mode was 30% too low."}, "notes": ["The force constants are from frozen waves at 6 distinct wavevectors, on a superlattice that is at least 12 Å across.", "The LO–TO splitting is from Born charges and ε∞ found by perturbation theory in our DFT code with r²SCAN.", "The sums over the modes are given whether or not the crystal survives to each temperature, and leave out anharmonicity and thermal expansion.", "The sums also lack the part of the 4f electrons that are held in the core.", "An instability between the calculated wavevectors could be missed, as could a weak one to a uniform strain.", "The Debye temperature is that of a Debye spectrum with the same mean frequency, and can lie far from the usual one, which rests on the sound waves.", "The dispersion's lines are in the reciprocal axes of the conventional cell, and run from Γ up to the wave that doubles the primitive cell. A point with * is interpolated, which is least sure for the lowest branches, and can make a real mode imaginary. At ζ = 0 the longitudinal modes have their shift for that direction.", "Wavevectors q are in the reciprocal axes of the conventional cell.", "Our tests of these vibrations against measurement had no crystal with a partly filled 4f shell in the core.", "The remaining notes are on the crystal's structure and ground state.", "Er is calculated as trivalent, with its 4f electrons held in the core, so their moment and levels are left out. Its PAW file is pslibrary's, regenerated with an added f projector that was set by agreement with VASP.", "The gap in r²SCAN is usually too narrow, but the 4f levels that are left out, above all Pr's and Tb's, can really lie inside a wide gap, and make the real one narrower still."], "values": {"has_imaginary_modes": false, "highest_frequency_cm-1": 1220, "optical_frequencies_at_gamma_cm-1": [85, 89, 110, 115, 125, 130, 131, 134, 135, 138, 150, 150, 154, 160, 198, 200, 201, 212, 215, 240, 247, 248, 264, 264, 267, 268, 274, 292, 302, 303, 313, 332, 386, 387, 389, 392, 397, 400, 402, 418, 419, 426, 433, 436, 441, 484, 495, 514, 524, 565, 568, 573, 574, 615, 624, 661, 674, 685, 687, 691, 697, 718, 724, 727, 731, 793, 793, 842, 850, 856, 856, 915, 917, 917, 918, 992, 999, 1011, 1011, 1020, 1023, 1029, 1047, 1059, 1062, 1068, 1220], "frequencies_at_zone_boundary_cm-1": {"q = (0, 0, 1/2)": [69, 69, 70, 70, 105, 105, 128, 128, 130, 130, 134, 134, 137, 137, 151, 151, 156, 156, 210, 210, 221, 221, 228, 228, 244, 244, 272, 272, 282, 282, 309, 309, 311, 311, 366, 366, 397, 397, 404, 404, 408, 408, 410, 410, 434, 434, 448, 448, 497, 497, 514, 514, 567, 567, 573, 573, 619, 619, 656, 656, 687, 687, 703, 703, 722, 722, 730, 730, 793, 793, 845, 845, 857, 857, 915, 915, 918, 918, 992, 992, 1013, 1013, 1032, 1032, 1048, 1048, 1064, 1064, 1216, 1216], "q = (1, 0, 0)": [81, 84, 95, 97, 97, 108, 109, 113, 117, 121, 134, 136, 146, 149, 158, 160, 169, 177, 198, 201, 224, 233, 239, 248, 248, 254, 260, 264, 296, 296, 299, 303, 316, 326, 334, 363, 373, 374, 376, 380, 384, 391, 403, 414, 419, 424, 446, 460, 500, 524, 526, 548, 572, 575, 579, 580, 626, 630, 659, 667, 673, 675, 677, 677, 714, 724, 725, 744, 792, 793, 859, 868, 872, 898, 904, 917, 920, 927, 996, 997, 1003, 1010, 1029, 1052, 1053, 1067, 1078, 1092, 1107, 1119], "q = (1/2, 1/2, 1/2)": [83, 89, 92, 99, 102, 102, 110, 111, 117, 118, 131, 137, 150, 152, 155, 158, 163, 175, 191, 210, 226, 238, 239, 240, 250, 252, 270, 272, 285, 295, 296, 303, 309, 325, 332, 364, 374, 374, 377, 380, 384, 400, 404, 413, 416, 438, 445, 461, 490, 523, 532, 534, 567, 573, 583, 585, 627, 631, 661, 666, 667, 676, 677, 684, 714, 723, 724, 748, 792, 792, 855, 858, 882, 896, 906, 914, 920, 927, 992, 1000, 1009, 1013, 1035, 1049, 1057, 1061, 1077, 1078, 1117, 1121], "q = (1, 0, 1/2)": [83, 83, 96, 96, 102, 102, 109, 109, 126, 126, 132, 132, 150, 150, 154, 154, 170, 170, 202, 202, 237, 237, 242, 242, 259, 259, 278, 278, 283, 283, 300, 300, 306, 306, 340, 340, 373, 373, 381, 381, 394, 394, 414, 414, 425, 425, 448, 448, 520, 520, 524, 524, 573, 573, 581, 581, 628, 628, 662, 662, 676, 676, 677, 677, 716, 716, 738, 738, 792, 792, 862, 862, 892, 892, 910, 910, 927, 927, 996, 996, 1017, 1017, 1034, 1034, 1055, 1055, 1068, 1068, 1124, 1124], "q = (1/2, 1/2, 0)": [84, 91, 92, 94, 100, 104, 108, 109, 123, 127, 128, 142, 146, 148, 156, 158, 170, 172, 190, 214, 222, 238, 244, 249, 250, 252, 265, 273, 279, 290, 298, 307, 310, 322, 338, 339, 373, 376, 378, 384, 391, 397, 413, 415, 424, 428, 429, 469, 508, 511, 524, 549, 569, 570, 581, 586, 625, 633, 657, 662, 671, 676, 677, 684, 716, 717, 733, 738, 792, 793, 853, 856, 875, 902, 903, 918, 924, 945, 995, 1000, 1010, 1016, 1023, 1045, 1057, 1065, 1067, 1075, 1105, 1135]}, "dispersion_cm-1": {"(ζ, 0, 0)": {"ζ = 0": [0, 0, 0, 85, 89, 110, 115, 126, 130, 131, 135, 136, 138, 150, 152, 154, 160, 197, 200, 201, 215, 240, 246, 247, 264, 264, 265, 268, 274, 292, 300, 302, 303, 313, 352, 387, 388, 389, 392, 400, 402, 417, 418, 419, 425, 433, 436, 441, 484, 495, 514, 524, 566, 568, 573, 574, 615, 624, 661, 674, 685, 687, 691, 697, 718, 724, 727, 731, 793, 793, 850, 856, 856, 900, 917, 917, 918, 944, 998, 999, 1011, 1011, 1023, 1029, 1047, 1059, 1062, 1063, 1101, 1220], "ζ = 1/2*": [58, 61, 85, 93, 101, 106, 114, 114, 124, 126, 133, 135, 136, 149, 152, 161, 165, 178, 194, 203, 224, 233, 239, 247, 249, 262, 265, 270, 283, 290, 302, 307, 309, 326, 350, 356, 375, 387, 388, 397, 397, 402, 406, 408, 419, 426, 450, 454, 506, 510, 522, 523, 572, 572, 574, 577, 621, 627, 661, 674, 679, 681, 682, 684, 721, 722, 725, 733, 792, 793, 852, 863, 866, 899, 911, 917, 919, 938, 996, 998, 1005, 1008, 1026, 1043, 1054, 1057, 1072, 1073, 1097, 1184], "ζ = 1": [81, 84, 95, 97, 97, 108, 109, 113, 117, 121, 134, 136, 146, 149, 158, 160, 169, 177, 198, 201, 224, 233, 239, 248, 248, 254, 260, 264, 296, 296, 299, 303, 316, 326, 334, 363, 373, 374, 376, 380, 384, 391, 403, 414, 419, 424, 446, 460, 500, 524, 526, 548, 572, 575, 579, 580, 626, 630, 659, 667, 673, 675, 677, 677, 714, 724, 725, 744, 792, 793, 859, 868, 872, 898, 904, 917, 920, 927, 996, 997, 1003, 1010, 1029, 1052, 1053, 1067, 1078, 1092, 1107, 1119]}, "(0, ζ, 0)": {"ζ = 0": [0, 0, 0, 85, 89, 111, 115, 125, 131, 134, 135, 135, 138, 150, 151, 154, 160, 197, 200, 201, 212, 239, 246, 248, 264, 264, 267, 268, 274, 292, 302, 303, 313, 322, 332, 386, 387, 389, 393, 397, 400, 414, 418, 419, 426, 433, 441, 441, 484, 495, 514, 524, 565, 568, 573, 575, 615, 624, 661, 674, 685, 687, 691, 697, 718, 724, 727, 731, 793, 793, 842, 850, 856, 907, 915, 917, 918, 992, 999, 1001, 1011, 1020, 1023, 1028, 1040, 1047, 1059, 1062, 1068, 1220], "ζ = 1/2*": [76, 89, 89, 94, 105, 108, 109, 113, 122, 123, 136, 136, 144, 153, 155, 157, 168, 174, 187, 217, 231, 239, 246, 248, 249, 261, 262, 271, 279, 287, 292, 307, 310, 319, 333, 346, 369, 383, 383, 385, 394, 400, 402, 414, 419, 426, 430, 468, 507, 512, 529, 539, 570, 576, 579, 585, 624, 633, 662, 663, 671, 676, 677, 680, 717, 720, 724, 743, 791, 793, 856, 865, 866, 897, 910, 916, 921, 949, 996, 1000, 1009, 1014, 1026, 1035, 1053, 1074, 1077, 1078, 1080, 1145], "ζ = 1": [81, 84, 95, 97, 97, 108, 109, 113, 117, 121, 134, 136, 146, 149, 158, 160, 169, 177, 198, 201, 224, 233, 239, 248, 248, 254, 260, 264, 296, 296, 299, 303, 316, 326, 334, 363, 373, 374, 376, 380, 384, 391, 403, 414, 419, 424, 446, 460, 500, 524, 526, 548, 572, 575, 579, 580, 626, 630, 659, 667, 673, 675, 677, 677, 714, 724, 725, 744, 792, 793, 859, 868, 872, 898, 904, 917, 920, 927, 996, 997, 1003, 1010, 1029, 1052, 1053, 1067, 1078, 1092, 1107, 1119]}, "(0, 0, ζ)": {"ζ = 0": [0, 0, 0, 85, 89, 110, 115, 126, 130, 131, 134, 135, 138, 150, 150, 154, 160, 197, 201, 201, 213, 215, 240, 247, 260, 264, 264, 268, 274, 274, 297, 302, 303, 313, 386, 387, 389, 392, 397, 400, 402, 418, 419, 424, 425, 433, 436, 441, 484, 495, 514, 524, 565, 568, 573, 574, 615, 624, 661, 674, 685, 687, 691, 697, 720, 724, 727, 731, 793, 793, 843, 850, 856, 856, 915, 917, 917, 918, 993, 999, 1011, 1011, 1023, 1029, 1047, 1059, 1062, 1064, 1212, 1220], "ζ = 1/4*": [40, 40, 67, 82, 85, 103, 117, 124, 131, 132, 134, 136, 138, 150, 150, 155, 158, 178, 204, 206, 216, 216, 234, 243, 247, 250, 265, 272, 280, 288, 297, 297, 314, 320, 357, 392, 393, 398, 401, 402, 405, 413, 416, 419, 422, 431, 440, 452, 488, 498, 514, 520, 566, 568, 573, 573, 616, 622, 652, 673, 686, 687, 689, 705, 721, 723, 728, 731, 793, 793, 843, 848, 856, 857, 915, 916, 917, 918, 990, 1000, 1005, 1016, 1026, 1032, 1045, 1055, 1062, 1065, 1213, 1219], "ζ = 1/2": [69, 69, 70, 70, 105, 105, 128, 128, 130, 130, 134, 134, 137, 137, 151, 151, 156, 156, 210, 210, 221, 221, 228, 228, 244, 244, 272, 272, 282, 282, 309, 309, 311, 311, 366, 366, 397, 397, 404, 404, 408, 408, 410, 410, 434, 434, 448, 448, 497, 497, 514, 514, 567, 567, 573, 573, 619, 619, 656, 656, 687, 687, 703, 703, 722, 722, 730, 730, 793, 793, 845, 845, 857, 857, 915, 915, 918, 918, 992, 992, 1013, 1013, 1032, 1032, 1048, 1048, 1064, 1064, 1216, 1216]}}, "density_of_states": {"bin_width_cm-1": 100, "percent_of_modes": [5, 16, 13, 12, 8, 8, 9, 7, 4, 7, 10, 2, 0]}, "mean_frequency_cm-1": 510, "mean_frequency_by_element_cm-1": {"Er": 139, "B": 839, "O": 525}, "debye_temperature_of_the_mean_frequency_K": 979, "widest_gap_cm-1": 49, "branch_groups": [{"branches": 48, "range_cm-1": [0, 469], "kinetic_energy_percent": {"O": 58, "Er": 37}}, {"branches": 4, "range_cm-1": [484, 549], "kinetic_energy_percent": {"O": 92}}, {"branches": 4, "range_cm-1": [565, 586], "kinetic_energy_percent": {"O": 87, "B": 13}}, {"branches": 2, "range_cm-1": [615, 633], "kinetic_energy_percent": {"O": 91}}, {"branches": 6, "range_cm-1": [651, 706], "kinetic_energy_percent": {"O": 69, "B": 31}}, {"branches": 4, "range_cm-1": [714, 748], "kinetic_energy_percent": {"O": 84, "B": 16}}, {"branches": 2, "range_cm-1": [791, 793], "kinetic_energy_percent": {"O": 81, "B": 19}}, {"branches": 20, "range_cm-1": [842, 1220], "kinetic_energy_percent": {"B": 59, "O": 41}}], "zero_point_energy_meV_per_atom": 94.9, "vibrational_free_energy_meV_per_atom": {"50 K": 95, "100 K": 94, "200 K": 87, "298 K": 74, "600 K": 6, "1000 K": -136}, "vibrational_entropy_J_per_K_mol_atoms": {"50 K": 0.9, "100 K": 3.6, "200 K": 9.5, "298 K": 15.0, "600 K": 28.1, "1000 K": 39.6}, "isochoric_heat_capacity_J_per_K_mol_atoms": {"50 K": 2.2, "100 K": 5.9, "200 K": 11.6, "298 K": 15.6, "600 K": 21.4, "1000 K": 23.5}, "isochoric_specific_heat_at_298_K_J_per_g_K": 0.345, "mean_on_site_force_constant_N_per_m": {"Er": 242, "B": 493, "O": 319}, "rms_displacement_along_one_axis_at_298_K_Å": {"Er": 0.059, "B": 0.061, "O": 0.069}, "rms_displacement_along_one_axis_at_0_K_Å": {"Er": 0.029, "B": 0.049, "O": 0.051}, "rms_displacement_by_axis_at_298_K_Å": {"Er": {"a": 0.06, "b": 0.061, "c": 0.057}, "B": {"a": 0.063, "b": 0.063, "c": 0.059}, "O": {"a": 0.07, "b": 0.07, "c": 0.066}}}, "structure": {"cell": {"a": 11.207, "b": 6.481, "c": 9.479, "beta": 112.79}, "sites": [["Er", "4c", 0.25, 0.25, 0], ["Er", "8f", 0.0855, 0.2442, 0.4994], ["B", "4e", 0, 0.8254, 0.25], ["B", "8f", 0.1205, 0.4617, 0.2467], ["O", "4e", 0, 0.3638, 0.25], ["O", "8f", 0.0487, 0.0651, 0.8929], ["O", "8f", 0.1091, 0.3078, 0.7481], ["O", "8f", 0.1256, 0.4078, 0.1011], ["O", "8f", 0.2235, 0.4066, 0.3892]], "relaxed_in": "r²SCAN", "starting_structure": "a measured one from the Crystallography Open Database"}, "ground_state": {"method": "r²SCAN", "program": "our DFT code", "energy_above_hull_meV_per_atom": 0, "magnetic_order_without_4f_moments": "none"}, "notes_on_the_results": {"notes": ["The optical frequencies at Γ are without the shift of the longitudinal modes, which takes none above the highest.", "The zone's boundary is listed only where a wave doubles the cell. The softest mode there has 90% of its kinetic energy on Er, and moves the atoms mostly along b. Er moves furthest."]}, "run_times": {"this_property": ["Our DFT code, r²SCAN single point (30 atoms, 32 k-points): 26 s on 4 vCPUs (AMD EPYC).", "Our DFT code, r²SCAN single point, 215 runs: from 10 s (30 atoms, 32 k-points) to 36 s (60 atoms, 16 k-points) on 16 vCPUs (AMD EPYC), summing to 85 min.", "Our DFT code, r²SCAN DFPT permittivity and Born charges with their ground state (30 atoms, 30 k-points): 2.1 min on 16 vCPUs (AMD EPYC).", "phonopy, phonon spectrum and thermal properties from given force constants (30 atoms): 30 s on 4 vCPUs (Intel Xeon).", "phonopy, phonon density of states from given force constants (30 atoms): 11 s on 4 vCPUs (Intel Xeon).", "phonopy, phonon dispersion from given force constants (30 atoms): 2 s on 4 vCPUs (Intel Xeon).", "Together these used 23 vCPU-hours."]}}